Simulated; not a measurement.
{"formula": "NaLuS2", "space_group": "R-3m", "property": "point defect", "of": {"defect": "Lu vacancy"}, "method": {"name": "HSE06 supercell at one k-point, with the atoms held where r²SCAN left them after a search in PBEsol, and corrected for its size", "program": "VASP 6.6.1, with our DFT code for the band gap and the permittivities, and pydefect 0.10.1 for the correction", "known_error": "This sort of defect wasn't checked systematically, but donors' levels deeper than 0.1 eV were 0.3 eV from measured ones on average, and anion vacancies' 0.5 eV; it binds localised holes less deeply than our study in r²SCAN, by up to 2 eV in the widest gaps."}, "notes": ["Charges from +3 to −3 were calculated, in a supercell of 48 atoms whose images lie 10.4 Å apart. There, at one mean-value k-point, away from Γ, VASP relaxed 31 defect structures with PBEsol, and then, with r²SCAN, the best at each charge that the defect held. A relaxation stops, often at its first step in the second functional, once it is predicted to gain under 4 meV more in the first or 8 meV in the second, and that gain is counted. One that runs out of steps may have up to 50 meV left. The size correction (after Kumagai and Oba) uses a static permittivity of 8.2 to 14.1 by axis.", "VASP then ran HSE06 on six of the defect's structures and on the perfect cell, with the atoms held. Those are the states that were stable in r²SCAN or might become so, and the hybrid hasn't tested any other charge. The valence-band top is the perfect cell's highest level, moved by r²SCAN's step from its k-point to the true top, and the gap of 3.3 eV is HSE06's by our DFT code.", "Only the nearest neighbours are listed, so longer bonds may be left out.", "The remaining notes are on the crystal's structure and ground state.", "The gap in r²SCAN is typically 20 to 30% too narrow, by our tests."], "caution": "Some of these results are doubtful; see the notes after them.", "structure": {"cell": {"a": 3.886, "c": 19.825}, "sites": [["Na", "3a", 0, 0, 0], ["Lu", "3b", 0, 0, 0.5], ["S", "6c", 0, 0, 0.2414]], "relaxed_in": "r²SCAN", "starting_structure": "a measured one from the Crystallography Open Database"}, "values": {"host_band_gap_eV": 3.28, "stable_charges": [2, 1, -1, -3], "further_charges_may_be_stable": true, "transition_levels": [{"charges": "+2/+1", "above_valence_band_eV": 0.06, "below_conduction_band_eV": 3.22}, {"charges": "+1/-1", "above_valence_band_eV": 1.13, "below_conduction_band_eV": 2.15}, {"charges": "-1/-3", "above_valence_band_eV": 1.37, "below_conduction_band_eV": 1.91}]}, "ground_state": {"method": "r²SCAN", "program": "our DFT code", "energy_above_hull_meV_per_atom": 0, "magnetic_order": "none"}, "notes_on_the_results": {"notes": ["As the Fermi level rises through the gap, the defect's charge goes from +2 to +1, then −1, then −3. (+2/+1) lies 0.06 eV above the valence-band top and 3.22 eV below the conduction-band bottom. (+1/−1) lies 1.13 eV above the valence-band top and 2.15 eV below the conduction-band bottom. It takes more than one electron at once (negative U), and there the charge 0 lies 0.82 eV higher. (−1/−3) lies 1.37 eV above the valence-band top and 1.91 eV below the conduction-band bottom. It takes more than one electron at once (negative U), and there the charge −2 lies 0.37 eV higher.", "Counting from the valence-band top, the study from r²SCAN's energies, in the same gap, has (+2/+1) at 0.13 eV; (+1/−2) at 1.07 eV; (−2/−3) at 1.45 eV. That study's energy at a charge of −2 isn't plain r²SCAN's, whose self-interaction tends to spread a carrier. The trapped hole's energy is taken from its orbital, as calculated in the same structure without that carrier.", "At a charge of −3, its 6 nearest S (at first 2.69 Å away) move about 0.15 Å outwards. At a charge of −1, its 6 nearest S (at first 2.69 Å away) move by up to 0.3 Å outwards and 0.7 Å inwards, and two S have formed a bond of 2.12 Å. At a charge of +1, one S atom nearby moves 2.2 Å, into the empty site, and then has 2 S at 2.12 Å. At a charge of +2, with one unpaired electron and 90% of the atoms' spin on two S, one S atom nearby moves 2.7 Å, into the empty site, and then has 2 S at 2.19 Å.", "With self-interaction taken out, the study in r²SCAN traps a hole 1.45 eV from the valence-band top, at a charge of −2. Methods can differ by half an eV or more on such a carrier, even on one structure.", "At a charge of −1 or above, the vacancy's holes can bond the anions around it in many ways. So further starting structures brought those anions together, or moved one towards the empty site. The most promising new structures, if any, were also relaxed in r²SCAN, and count where it finds them clearly lower. A still lower one isn't ruled out. That near the valence-band top, and at so high a charge, (+2/+1) may not lie in the gap at all, given the error of the correction for the cell's size.", "The study in r²SCAN has these doubts, which the hybrid hasn't tested. With the Fermi level at the conduction-band bottom, Na on Lu's site and a distant vacancy of Na together cost 1.1 eV less, so there this vacancy may turn into such a pair.", "HSE06 often makes so wide a gap too narrow, by a few tenths of an eV or, in the widest, by over 2 eV, so levels may lie further from one edge or both than is given, and one just inside the true gap may be missed."]}, "run_times": {"this_property": ["Our DFT code, r²SCAN single point (4 atoms, 108 k-points): 4 s on 4 vCPUs (Intel Xeon).", "Our DFT code, HSE06 single point (4 atoms, 108 k-points): 8 s on 16 vCPUs (AMD EPYC).", "Our DFT code, r²SCAN single point with band energies (4 atoms, 256 k-points, bands at 4 k-points): 8 s on 4 vCPUs (Intel Xeon).", "Our DFT code, r²SCAN DFPT Γ-point phonons, permittivity and Born charges with their ground state (4 atoms, 108 k-points, further k-points of its own for the field's response): 42 s on 4 vCPUs (Intel Xeon).", "pydefect, finite-size charge corrections, 46 runs: 2 to 3 s each on 4 vCPUs, summing to 1.8 min.", "Its runs, timed or not, include those on the perfect crystal, and the semilocal search for the defect's structures."]}}